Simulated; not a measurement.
{"formula": "Na2SmYTe4", "space_group": "P2/m", "property": "refractive index and optical absorption", "method": {"name": "r²SCAN+rVV10 by independent particles, moved to HSE06's gap, without excitons, local fields, phonons or spin–orbit coupling", "program": "our DFT code", "known_error": "We have no test with 4f electrons held in the core, and in our tests on 54 other crystals with direct gaps over 1.2 eV, it missed the refractive index measured below the gap by 3% on average."}, "notes": ["If p, d or f levels of Te form a band edge, spin–orbit coupling mixes them, which can brighten a weak or forbidden transition, though not one that parity forbids, and can shrink the spread between polarisations. The 4f electrons of Sm are held in the core, so every transition from or to them is missing, and the real crystal can absorb light below these onsets.", "The onsets share the error of HSE06's gap. In our tests on six semiconductors with 4f electrons in the core, HSE06's gap was narrower than the measured one, mostly an edge of absorption, by 0.35 eV on average and by up to 0.6.", "The remaining notes are on the crystal's structure and ground state.", "Sm is calculated as trivalent, with its 4f electrons held in the core, so their moment and levels are left out. Its PAW file is pslibrary's, regenerated with an added f projector that was set by agreement with VASP.", "Sm's empty 4f level may really lie below the conduction band, and narrow the gap.", "The gap in r²SCAN+rVV10 is typically 20 to 30% too narrow, by our tests.", "With spin–orbit coupling a gap in r²SCAN+rVV10 is usually too narrow, so it needn't be nearer the real one than the gap without.", "The ground state's values with spin–orbit coupling are our DFT code's without it, plus the changes that VASP finds in r²SCAN, since our DFT code can't add it with our PAW files that hold 4f electrons in the core."], "caution": "Some of these results are doubtful; see the notes after them.", "values": {"refractive_index_at_long_wavelengths": 2.63, "electronic_permittivity": 6.9, "refractive_index_at_589_nm": 2.99, "refractive_index_at_589_nm_by_polarisation": {"perpendicular to the ab plane": 2.77, "along a": 3.09, "along b": 3.09}, "birefringence_at_long_wavelengths": 0.169, "birefringence_at_589_nm": 0.317, "abbe_number": null, "onset_of_direct_absorption_at_1_per_μm_eV": 2.76, "onset_above_band_gap_eV": 1.01, "onset_of_direct_absorption_at_10_per_μm_eV": 2.85, "direct_absorption_at_589_nm_per_μm": 0.081, "efficiency_of_an_ideal_solar_cell_0.5_μm_thick_by_direct_absorption_percent": 6.9}, "structure": {"cell": {"a": 7.672, "b": 4.432, "c": 7.859, "beta": 109}, "sites": [["Na", "1a", 0, 0, 0], ["Na", "1e", 0.5, 0.5, 0], ["Sm", "1f", 0, 0.5, 0.5], ["Y", "1g", 0.5, 0, 0.5], ["Te", "2m", 0.25, 0, 0.7391], ["Te", "2n", 0.258, 0.5, 0.2631]], "relaxed_in": "r²SCAN+rVV10", "starting_structure": "a calculated one from the Alexandria database"}, "ground_state": {"method": "r²SCAN+rVV10", "program": "our DFT code", "energy_above_hull_meV_per_atom": 1, "magnetic_order_without_4f_moments": "none"}, "notes_on_the_results": {"notes": ["Every transition is moved up by 0.34 eV, which makes the least direct gap 1.76 eV, as in HSE06. That is also its band gap.", "The transition across r²SCAN+rVV10's least direct gap, at Γ, is weak: its Kane energy 2|p|²/m is 0.03 eV, as a mean over polarisations. That is summed over the 2 transitions within about 0.03 eV of the lowest. The first transition at that point whose mean Kane energy is 1 eV or more lies 1.03 eV higher.", "Direct absorption that is under 1 per μm, but can still matter in a thick piece, begins at the least direct gap of 1.76 eV.", "Some polarisation reaches 1 per μm at 2.74 eV, and at 2.83 eV all of them do, a spread of 0.08 eV. The first polarisation lies along b and the last nearly perpendicular to the ab plane, 90° apart.", "Up to 9 eV, the mean ε₂, smoothed by 0.1 eV, has peaks of 15 at 3.1 eV and 11 at 5.2 eV.", "Light of 589 nm lies above the direct gap, so the index there is the real part of a complex one, which we haven't tested and which can change fast with the wavelength. The mean index rises by 0.4747 from 656 to 486 nm, for an Abbe number of 4.2, which doesn't count, since the crystal absorbs at or near those wavelengths.", "Sunlight (AM1.5G) offers 20.8 mA/cm² above the band gap of 1.76 eV, of which a film 500 nm thick on a mirror, with no reflection at its front, absorbs 5.3. With only the radiative loss of a perfect absorber with that gap, a film's efficiency would be 6.9%.", "Spin–orbit coupling, which is left out, narrows the least direct gap by an estimated 0.30 eV, and may move the onsets by as much. The absorption at 589 nm could then be much stronger. A solar cell's efficiency could be far from this one.", "The remaining notes are on the crystal's structure and ground state.", "The ground state's band edges weren't searched for again with spin–orbit coupling, so its gap with that may be too wide."]}, "run_times": {"this_property": ["Our DFT code, HSE06 single point with band energies (8 atoms, 54 k-points, bands at 3 k-points): 2.7 min on 16 vCPUs (Intel Xeon).", "Our DFT code, r²SCAN+rVV10 single point with independent-particle optics (8 atoms, 72 k-points, 36-point k-mesh for the optics, 107 bands, k·p interpolation between the k-points): 2.5 min on 4 vCPUs (Intel Xeon).", "Our DFT code, r²SCAN+rVV10 single point with independent-particle optics (8 atoms, 72 k-points, 1 k-point for the optics, 24 empty bands): 59 s on 4 vCPUs (Intel Xeon).", "Together these used 57 vCPU-minutes."]}}